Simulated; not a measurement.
{"step": "Ru(CH2CHCH2)2(cod)* + O* → Ru(CH2CHCH2)(cod)* + CH2CHCH2O*", "abbreviations": {"cod": "1,5-cyclooctadiene, C8H12"}, "face": "Ru(0001)", "about": "Part of a network of reactions for the thermal atomic layer deposition of Ru on itself. The slab was cut from the crystal at rev-vdW-DF2's lattice (a = 2.711, c = 4.276 Å), and is 6.4 Å thick, with its lowest 50% of atoms held. In rev-vdW-DF2's tests of this slab with Cl, CO and an adatom, a finer k-mesh than the energies' moved an energy of adsorption by up to 0.01 eV (0.5%), a wider cell (where the site was the same) by 0.01 eV (0.6%), and more held layers by 0.07 eV (3.3%), where the percentages are of those energies' mean size.", "method": "Plane-wave PAW DFT in our DFT code. rev-vdW-DF2 made the structures and vibrations, from starts that learned potentials proposed, and r²SCAN+rVV10, optB88-vdW and RPBE are single points on those structures. optB88-vdW is close kin to rev-vdW-DF2, so their agreement shows little, and RPBE has no dispersion, so it binds large fragments too weakly. A star marks what is adsorbed. Each fragment is alone in its cell on a clean face, where a film that grows is crowded and rough. Energies are electronic, with no zero-point energy unless they say so. The slab is Ru100, with its lowest 50 atoms held, in a cell of 1.59 nm² by 27.5 Å, with a dipole correction. Its k-mesh is 2×2 shifted for structures and 3×3 shifted for energies, which are extrapolated from a Gaussian smearing of 0.2 eV. Each energy had a search for lower electronic states. rev-vdW-DF2's also tested for a magnet, and the other methods have spin only where it found one. Wavenumbers are with the slab held still, so by the reduced mass the stretch of a bond to one of its atoms is too low, by up to about half where that atom is much the lighter. Reactants and products are each at their lowest found, and apart, from runs that aren't among those timed here. For a metal complex that any cycle doses, a whole silane, H2, O2, O3 and N2O, that is only among the forms in which it lands from the gas. Atoms count as bonded within 1.22 times the sum of their covalent radii plus 0.1 Å, and hollows of different stacking aren't told apart.", "search": "The learned potential PET-MAD began 64 scans, and refined the lowest. Another learned potential climbed from 32 copies of the lowest tops. DFT tried 4 of the lowest paths, and a lower one may exist. Moves between sites and conformers are taken to be faster than the step. One calculator jumped between all these structures, which is the likely cause of any warning on its trajectory's energy.", "known_errors": ["Against 15 barriers of small molecules on Ru, Rh, Ir and NiAl, derived from measurements (three are those of functionals that match molecular beams, one of them RPBE), the mean absolute error was 0.41 eV (46% of the mean size) in rev-vdW-DF2, 0.50 (55%) in r²SCAN+rVV10, 0.35 (39%) in optB88-vdW and 0.16 (18%) in RPBE. On average rev-vdW-DF2 put the 7 from the gas 0.56 eV (77%) too low, the 5 splittings on the surface 0.29 eV (31%) too low and the 3 recombinations 0.28 eV (22%) too high. In rev-vdW-DF2, 29 differences between them of over 0.2 eV (0.87 on average) were 58% off, and 86% had the right sign. So rev-vdW-DF2 missed our pass mark (0.2 eV and 25%, with differences under 50% off and 85% right in sign). RPBE met it. Trends between faces are barely tested. No measured case had a halogen, a precursor or a large ligand, or was on Mo or a silicide.", "In all 26 whole reactions that were checked against tabulated enthalpies (of metal halides, carbonyls and RuO₄), all four methods put the way from the gaseous precursor to the film too far uphill, by a mean 1.6 to 1.9 eV a molecule (47% to 57% of the mean size). Their spread doesn't show this error, and how it's shared among the steps is unknown.", "A random 162 steps were searched again on PET-MAD alone, about three times as hard and from another seed. In rev-vdW-DF2 its top was over 0.1 eV lower (about 14% of a typical barrier) in 24, and that much higher in 11. Only 10 of the lower ones were converged saddles that lead to the products, and those were at most 0.5 eV lower.", "As a test of the program alone, VASP made r²SCAN+rVV10 single points on the same structures for 1099 steps of smaller fragments without spin. Its barriers differed from our DFT code's by a mean 0.004 eV (0.6% of their mean size), and by at most 0.03."], "outcome": "On the lowest proposed path DFT couldn't converge this step's saddle, so the barrier is only an estimate, which may be too high or too low. The top is no stationary point: DFT relaxed it with its reacting coordinates held where PET-MAD's path was highest, and with springs on any other bond within the adsorbate that was about to part. Its distances from the slab were held too, as a first relaxation slid away from that point or was otherwise unsound. ", "reaction_energy_eV": {"rev-vdW-DF2": -1.42, "r²SCAN+rVV10": -1.64, "optB88-vdW": -1.1, "RPBE": -0.49, "range": "1.15 eV, 99% of their mean size (0.54 eV without RPBE)", "signs": "agree"}, "in_rev-vdW-DF2": {"apart": {"Ru(CH2CHCH2)2(cod)*": "C to 2 Ru; H to 1 Ru; C to 1 Ru", "O*": "O to 3 Ru", "Ru(CH2CHCH2)(cod)*": "Ru to 3 Ru; C to 2 Ru; H to 1 Ru; C to 1 Ru (×2)", "CH2CHCH2O*": "C to 3 Ru; C to 1 Ru; O to 2 Ru"}, "at_the_top": {"bonds_to_the_slab_Å": {"C2–Ru(s)": [2.13, 2.33], "H3–Ru(s)": [1.97], "C5–Ru(s)": [2.11], "C7–Ru(s)": [2.17], "O38–Ru(s)": [1.98, 2.01, 2.02]}, "own_bonds_Å": {"C2–H3": 1.16, "C2–C5": 1.47, "C5–C7": 1.48, "Ru1–C10": 2.27, "Ru1–C13": 2.18, "C10–C13": 1.41, "Ru1–C15": 2.15, "C13–C15": 1.42, "Ru1–C18": 2.18, "Ru1–C20": 2.18, "C18–C20": 1.41, "C20–C22": 1.51, "C22–C25": 1.54, "Ru1–C28": 2.22, "C25–C28": 1.52, "Ru1–C30": 2.13, "C28–C30": 1.44, "C30–C32": 1.51, "C18–C35": 1.52, "C32–C35": 1.53}, "bader_charge_e": -1.1, "bader_charges_e": {"Ru1": 0.62, "C2": -0.28, "C5": -0.12, "C7": -0.16, "C10": -0.12, "C13": -0.09, "C15": -0.1, "C18": -0.17, "C20": -0.08, "C22": 0.06, "C25": 0.05, "C28": -0.08, "C30": -0.09, "C32": 0.03, "C35": 0.03, "O38": -0.86}, "work_function_eV": {"clean": 5.29, "with_it": 4.04}, "d_band_centre_of_the_bonded_atoms_when_clean_eV": -1.46, "largest_move_of_a_slab_atom_Å": 0.17}}, "notes": ["Ru(CH2CHCH2)2(cod)* is taken as it lands from the gas, with no full bond from its Ru to the slab. A form with one may be much lower, and may be the one in which it lands on another face.", "Whatever has over nine atoms other than H is in a wider cell than the rest. Each energy is taken against its own cell's clean slab."], "run_times": ["a search for a fragment's poses with the learned potential PET-MAD (137 atoms): 1,658 s on 16 vCPUs (Intel Xeon).", "a search for a step's saddles with the learned potential PET-MAD (138 atoms): 9,616 s on 16 vCPUs (Intel Xeon).", "rev-vdW-DF2 search for a saddle and its ends in our DFT code, with the learned potential PET-MAD choosing the steps (138 atoms): 10,824 s on 16 vCPUs (Intel Xeon).", "rev-vdW-DF2 relaxation of a slab in our DFT code (100 atoms): 82 s on 16 vCPUs (AMD EPYC).", "rev-vdW-DF2 single point on a slab in our DFT code, with a search for lower electronic states, 2 runs (100 atoms): 43 to 1,062 s each on 16 vCPUs (AMD EPYC).", "r²SCAN+rVV10 single point on a slab in our DFT code, with a search for lower electronic states, 2 runs (100 to 138 atoms): 330 to 852 s each on 16 vCPUs (AMD EPYC, Intel Xeon).", "optB88-vdW single point on a slab in our DFT code, with a search for lower electronic states, 2 runs (100 to 138 atoms): 94 to 321 s each on 16 vCPUs (AMD EPYC, Intel Xeon).", "RPBE single point on a slab in our DFT code, with a search for lower electronic states, 2 runs (100 to 138 atoms): 73 to 240 s each on 16 vCPUs (AMD EPYC, Intel Xeon).", "searches for saddles and their ends with a learned potential, and not DFT (138 atoms): 38 s on one shared H100.", "rev-vdW-DF2 relaxation of a held top in our DFT code, with the learned potential PET-MAD choosing the steps (138 atoms): 158 s on 16 vCPUs (AMD EPYC).", "a run of our DFT code that needed more memory (138 atoms): 807 s on 16 vCPUs (Intel Xeon).", "rev-vdW-DF2 single point on a slab in our DFT code, with a search for lower electronic states (138 atoms): 2,524 s on 32 vCPUs (Intel Xeon).", "rev-vdW-DF2 force constants of an adsorbate by finite differences in our DFT code, 7 runs (138 atoms): 1,077 to 2,841 s each on 16 vCPUs (AMD EPYC, Intel Xeon)."]}